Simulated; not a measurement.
{"formula": "Na5Tb4Si4O16F", "space_group": "I-4", "property": "relaxed structure and formation energy", "method": {"name": "r²SCAN", "program": "our DFT code", "known_error": "On compounds of trivalent lanthanides with 4f in the core in our tests, it missed measured volumes by 1.5% and five formation enthalpies by 0.1 eV per atom on average. Its competing phases and elements may have used any of our builds. Put on one zero, their energies agreed within 0.13 meV per atom in nine of ten, but about one magnetic run in fifty ended in another state."}, "notes": ["A learned potential took the relaxation's first steps, and DFT finished it. No distortion of lower symmetry was looked for, except any that an order of spins or orbitals brings, so the crystal may be unstable against one.", "The hull is built from a list of measured and predicted phases of these elements, in the same method. Most of those were relaxed by a learned potential and then loosely by DFT, which in a few left the potential's cell as it was.", "A label such as Na1 counts that element's sites, in the structure's order.", "Our list of phases has no other structure of this formula, so none was compared.", "Tb is calculated as trivalent, with its 4f electrons held in the core, so their moment and levels are left out. Its PAW file is pslibrary's, regenerated with an added f projector that was set by agreement with VASP.", "Holding 4f in the core leaves false steps in formation energy from one lanthanide to the next. In our tests against measurement, and relative to La₂O₃, the sesquioxides in plain r²SCAN are bound too weakly by 0.4 eV for each Pr, 0.25 for Nd and 0.1 for Sm, and too strongly by up to 0.1 for Tb to Er and 0.2 for Tm. Gd's and Lu's, with 4f in the valence, are 0.15 and 0.2 too weak on that scale. The steps are smaller in alloys. The energy above the hull mostly cancels these steps. A frozen 4f shell overstates the lanthanides' contraction. In our r²SCAN tests against measured cells, insulators' volumes were typically 2% too large with Pr or Nd and 1 to 2% too small with Dy to Tm, against 0.5% too large with Y, La or Lu. Tb's filled 4f level can really lie above the anions' bands, and narrow the gap greatly. Tb₂O₃'s measured optical gap is 3.8 eV (quoted by Gillen et al., arXiv:1208.0503), while in our test HSE06 gave 5.1 with Tb's 4f shell frozen.", "The gap in r²SCAN is usually too narrow, unless a real 4f level lies inside it."], "values": {"formation_energy_eV_per_atom": -3.208, "energy_above_hull_meV_per_atom": 0, "band_gap_eV": 5.62, "gap_is_direct": false, "least_direct_gap_eV": 5.67, "density_g_per_cm3": 5.2, "volume_Å3_per_atom": 12.11, "magnetic_order_without_4f_moments": "none", "dimensions_of_bonding": 3, "is_polar": false, "nearest_neighbours_Å": {"Si–O": 1.62, "Tb–O": 2.27, "Na–O": 2.34, "Tb–F": 2.51}, "neighbours": {"Na1": "8 O (4 at 2.55 and 4 at 2.81 Å) and 2 F at 2.71 Å", "Na2": "7 O at 2.34 to 2.88 Å [1 more O at 3.20 Å]", "Tb": "7 O at 2.27 to 2.52 Å and 1 F at 2.51 Å", "Si": "4 O (1 at 1.62, 2 at 1.63 and 1 at 1.64 Å) [SiO₄ tetrahedron, angles 103 to 112°]", "O1 and O2": "1 Si at 1.62 to 1.63 Å, 2 Tb at 2.27 to 2.36 Å and 2 Na at 2.55 to 2.84 Å", "O3": "1 Si at 1.63 Å, 4 Na (3 at 2.34 to 2.55 and 1 at 2.88 Å) and 1 Tb at 2.42 Å", "O4": "1 Si at 1.64 Å, 1 Na at 2.35 Å and 2 Tb at 2.35 and 2.52 Å", "F": "4 Tb at 2.51 Å and 2 Na at 2.71 Å"}, "shortest_distances_of_other_pairs_Å": {"Tb–Si": 2.95, "Na–Si": 3.08, "Na–Na": 3.2, "Na–Tb": 3.41, "Tb–Tb": 3.55}, "lowest_mixture_of_other_formulas": [{"formula": "NaTbSiO4", "space_group": "Pnma", "share_of_atoms": 0.933, "formation_energy_eV_per_atom": -3.217, "structure_is_by_analogy": true}, {"formula": "NaF", "space_group": "Fm-3m", "share_of_atoms": 0.067, "formation_energy_eV_per_atom": -2.951, "structure_is_from": "the Materials Project"}], "energy_above_that_mixture_meV_per_atom": -8}, "structure": {"cell": {"a": 11.59, "c": 5.411}, "sites": [["Na", "2a", 0, 0, 0], ["Na", "8g", 0.0891, 0.3945, 0.4889], ["Tb", "8g", 0.1157, 0.8177, 0.4761], ["Si", "8g", 0.1036, 0.2471, 0.9891], ["O", "8g", 0.0339, 0.208, 0.7416], ["O", "8g", 0.0486, 0.1853, 0.2313], ["O", "8g", 0.1092, 0.3869, 0.0191], ["O", "8g", 0.2032, 0.7644, 0.0657], ["F", "2b", 0, 0, 0.5]], "relaxed_in": "r²SCAN", "before_relaxation": {"source": "a calculated one from the Materials Project", "space_group": "I-4", "cell": {"a": 11.743, "c": 5.451}, "sites": [["Na", "2a", 0, 0, 0], ["Na", "8g", 0.0895, 0.395, 0.4928], ["Tb", "8g", 0.1157, 0.817, 0.4783], ["Si", "8g", 0.1034, 0.2469, 0.9896], ["O", "8g", 0.0346, 0.2058, 0.7424], ["O", "8g", 0.0482, 0.1881, 0.2352], ["O", "8g", 0.1089, 0.3869, 0.0125], ["O", "8g", 0.2029, 0.7648, 0.0613], ["F", "2b", 0, 0, 0.5]]}}, "notes_on_the_results": {"notes": ["Through its 8 O and 2 F, Na1 shares faces with 8 Tb, edges with 4 Si, and corners with 10 Na. Through its 7 O, Na2 shares faces with 2 Tb, edges with 5 Na, 1 Tb and 2 Si, and corners with 4 Na, 2 Tb and 3 Si. Through its 7 O and 1 F, Tb shares faces with 4 Na and 2 Tb, edges with 1 Na and 2 Si, and corners with 2 Na, 3 Tb and 3 Si. Through its 4 O, Si shares edges with 3 Na and 2 Tb, and corners with 3 Na and 3 Tb.", "The formation energy is relative to bcc Na, hcp Tb (taken without spin, though weak 5d moments would lower that metal by about 20 meV per atom in r²SCAN with 4f frozen), diamond Si, O₂ molecules and F₂ molecules.", "The relaxed crystal is itself among the listed phases, one from the Materials Project, and the Materials Project or the COD lists a sample in its space group.", "No moments survive from a start with parallel spins.", "The band gap is indirect, from a point near k = (0, 0, 0.18) to Γ. At their nearest, the two edges' k-points lie 0.21 Å⁻¹ apart. The least direct gap lies at Γ. Here k is in the reciprocal axes of the conventional cell."]}, "run_times": {"relaxation_and_ground_state": ["The learned potential PET-OMat, first guess at the structure, which DFT may not use (30 atoms): 14 s on 4 vCPUs (AMD EPYC).", "Our DFT code, r²SCAN single point (30 atoms, 24 k-points, spin-polarised): 25 s on 4 vCPUs (AMD EPYC).", "Our DFT code, r²SCAN single point (30 atoms, 160 k-points): 17 s on 16 vCPUs (AMD EPYC).", "Our DFT code, r²SCAN relaxation (30 atoms, 24 k-points, 5 steps): 13 s on 16 vCPUs (AMD EPYC).", "Our DFT code, r²SCAN single point with band energies (30 atoms, 24 k-points, bands at 37 k-points): 18 s on 16 vCPUs (AMD EPYC).", "Our DFT code, r²SCAN single point with band energies (30 atoms, 24 k-points, bands at 9 k-points): 21 s on 4 vCPUs (AMD EPYC).", "Together these used 17 vCPU-minutes."]}}